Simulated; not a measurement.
{"formula": "Rb3Al2As3", "space_group": "P2_1/m", "property": "electric field gradients and quadrupole couplings", "method": {"name": "r²SCAN+rVV10", "program": "dft", "known_error": "In our tests on 74 crystals, 83 quadrupole couplings of various elements lay typically 10% from the measured ones, and within 25% four times in five, though small ones can be far off."}, "notes": ["The gradients are for atoms at rest. Vzz is the tensor's principal value of largest size. A coupling is the size of eQVzz/h, for the isotope's tabulated quadrupole moment Q (Stone, IAEA, INDC(NDS)-0833, 2021). A site's number counts its element's sites in the structure's order.", "The remaining notes are on the crystal's structure and ground state.", "The gap in r²SCAN+rVV10 is typically 20 to 30% too narrow, by our tests."], "values": {"sites": {"Rb1": {"Vzz_1e21_V_per_m2": -3.99, "asymmetry": 0.03, "isotope": "87Rb", "quadrupole_coupling_size_MHz": 12.9, "highest_NQR_line_MHz": 6.45}, "Rb2": {"Vzz_1e21_V_per_m2": -3.58, "asymmetry": 0.52, "isotope": "87Rb", "quadrupole_coupling_size_MHz": 11.5, "highest_NQR_line_MHz": 6.02}, "Rb3": {"Vzz_1e21_V_per_m2": -4.61, "asymmetry": 0.64, "isotope": "87Rb", "quadrupole_coupling_size_MHz": 14.9, "highest_NQR_line_MHz": 7.94}, "Al": {"Vzz_1e21_V_per_m2": -1.79, "asymmetry": 0.63, "isotope": "27Al", "quadrupole_coupling_size_MHz": 6.36, "highest_NQR_line_MHz": 1.79}, "As1": {"Vzz_1e21_V_per_m2": -5.49, "asymmetry": 0.5, "Vzz_axis": "at 58° to its shortest bond (to Al)", "isotope": "75As", "quadrupole_coupling_size_MHz": 41.3, "highest_NQR_line_MHz": 21.5}, "As2": {"Vzz_1e21_V_per_m2": -9.31, "asymmetry": 0.12, "Vzz_axis": "at 89° to its shortest bond (to Al)", "isotope": "75As", "quadrupole_coupling_size_MHz": 70.0, "highest_NQR_line_MHz": 35.1}, "As3": {"Vzz_1e21_V_per_m2": -8.8, "asymmetry": 0.18, "Vzz_axis": "at 89° to its shortest bond (to Al)", "isotope": "75As", "quadrupole_coupling_size_MHz": 66.2, "highest_NQR_line_MHz": 33.3}}}, "structure": {"cell": {"a": 7.77, "b": 5.963, "c": 10.647, "beta": 109.86}, "sites": [["Rb", "2e", 0.0285, 0.25, 0.1466], ["Rb", "2e", 0.3569, 0.25, 0.9383], ["Rb", "2e", 0.9592, 0.25, 0.5905], ["Al", "4f", 0.485, 0.0003, 0.3462], ["As", "2e", 0.3174, 0.25, 0.4645], ["As", "2e", 0.6724, 0.25, 0.2641], ["As", "2e", 0.7279, 0.25, 0.8187]], "relaxed_in": "r²SCAN+rVV10", "starting_structure": "a guess, made by putting other elements into another crystal's structure, and relaxing or resizing it with learned potentials"}, "ground_state": {"method": "r²SCAN+rVV10", "program": "dft", "energy_above_hull_meV_per_atom": 0, "magnetic_order": "none"}, "notes_on_the_results": {"notes": ["By Löwdin's projections, As1's p orbital along the axis of Vzz holds 1.50 electrons, and the two across it 1.29 each on average; As2's p orbital along the axis of Vzz holds 1.62 electrons, and the two across it 1.36 each on average; As3's p orbital along the axis of Vzz holds 1.63 electrons, and the two across it 1.37 each on average. These counts move charge from anions to cations, so they compare only between sites with like neighbours, and to about 0.03 electron. In our tests such counts followed large changes of a gradient, but not always those of about 10%."]}, "run_times": {"this_property": ["r²SCAN+rVV10 single point with electric field gradients (16 atoms, 96 k-points): 13 s on 16 vCPUs (AMD EPYC).", "r²SCAN+rVV10 single point (16 atoms, 96 k-points): 20 s on 16 vCPUs (AMD EPYC).", "Together these used 8.8 vCPU-minutes."]}}